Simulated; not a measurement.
{"formula": "AsS2", "space_group": "P2_1", "property": "point defect", "of": {"defect": "Cl on S's site", "site": ["S", "2a", 0.3191, 0.5065, 0.4359]}, "method": {"name": "r²SCAN+rVV10 supercell at one k-point, searched from several starting structures in PBEsol, corrected for its size, and set against HSE06's band edges", "program": "VASP 6.6.1, with our DFT code for the band edges and the permittivity, and pydefect 0.10.1 for the correction", "known_error": "Twenty donors' levels were 0.15 eV from measured ones on average, but the seven deeper than 0.1 eV were 0.4 off and the worst 1.4; formation energies were 0.5 eV off for Schottky and Frenkel pairs, nearly all in halides, and a like calculation of neutral oxygen vacancies was 0.8 eV off."}, "notes": ["Only the nearest neighbours are listed, so longer bonds may be left out.", "The remaining notes are on the crystal's structure and ground state.", "The gap in r²SCAN+rVV10 is typically 20 to 30% too narrow, by our tests."], "caution": "The crystal's structure or ground state is in some doubt; see the notes after the results.", "values": {"host_band_gap_eV": 2.06, "stable_charges": [1, -1], "transition_levels": [{"charges": "+1/-1", "above_valence_band_eV": 1.11, "below_conduction_band_eV": 0.95}], "formation_energy_with_fermi_level_at_valence_band_top_eV": {"+1": -0.04, "0": 1.31, "-1": 2.18}, "formation_energy_with_fermi_level_in_mid_gap_eV": 0.99, "growth_for_these_energies": {"favours_the_defect": "most", "chemical_potentials_from_elements_at_0_K_eV": {"Cl": -1.2, "S": 0.0}, "in_equilibrium_with": ["the phases into which the crystal would decompose, in its place", "Cl₂ gas at 1000 K and 1 bar", "solid As₂S₃ from the Materials Project"]}, "capture_of_a_carrier": {"charge_before": 0, "captures": "electron", "zero_phonon_line_eV": 1.19, "relaxation_energy_eV": 0.56, "mean_phonon_energy_meV": 28, "huang_rhys_factor": 20.1, "classical_barrier_to_nonradiative_capture_eV": 0.18, "emission_peak_if_radiative_eV": 0.63, "emission_width_at_300_K_eV": 0.42}}, "structure": {"cell": {"a": 7.154, "b": 10.007, "c": 7.922, "beta": 106.16}, "sites": [["As", "2a", 0.0355, 0, 0.3759], ["As", "2a", 0.1107, 0.5092, 0.1562], ["As", "2a", 0.2676, 0.2839, 0.9375], ["As", "2a", 0.4055, 0.2906, 0.4684], ["S", "2a", 0.0509, 0.2848, 0.6594], ["S", "2a", 0.0532, 0.2877, 0.1117], ["S", "2a", 0.237, 0.9742, 0.6592], ["S", "2a", 0.2693, 0.0007, 0.2194], ["S", "2a", 0.3186, 0.5054, 0.9783], ["S", "2a", 0.3191, 0.5065, 0.4359], ["S", "2a", 0.3616, 0.7885, 0.6858], ["S", "2a", 0.3957, 0.8154, 0.2457]], "relaxed_in": "r²SCAN+rVV10", "starting_structure": "a calculated one from the Materials Project"}, "ground_state": {"method": "r²SCAN+rVV10", "program": "our DFT code", "energy_above_hull_meV_per_atom": 18, "magnetic_order": "none"}, "notes_on_the_results": {"notes": ["Charges from +1 to −1 were calculated, in a supercell of 72 atoms whose images lie 10.0 Å apart. There, at one mean-value k-point, away from Γ, VASP relaxed eleven defect structures with PBEsol, and then, with r²SCAN+rVV10, the best at each charge that the defect held. A relaxation stops, often at its first step in the second functional, once it is predicted to gain under 4 meV more in the first or 8 meV in the second, and that gain is counted. One that runs out of steps may have up to 50 meV left. The size correction (after Kumagai and Oba) uses a static permittivity of 7.4 to 13.7 by axis. Of three sites it is on the one that is lowest at a charge of +1, by 0.03 and 0.53 eV in PBEsol. Its other charges were started only there, and on another site its levels may differ. Of the eight sites that S has, only three were calculated.", "Aligned by the mean electrostatic potential, HSE06's valence-band top lies 0.31 eV below r²SCAN+rVV10's, and its conduction-band bottom 0.31 eV above r²SCAN+rVV10's, whose gap is 1.43 eV with the supercell's settings. Unless it is said below, a deep level stays put while those edges move, so its depth changes by that edge's shift.", "The level (+1/−1) takes more than one electron at once (negative U), and there the charge 0 lies 0.24 eV higher.", "At a charge of +1, it has 1 As at 2.22 Å, where S had 2 As at 2.24 to 2.30 Å, and one As atom has moved 0.8 Å away from the defect's site. At a charge of −1, it has 1 As at 2.21 Å, where S had 2 As at 2.24 to 2.30 Å, and lies 0.3 Å off the site, and one S atom has moved 0.8 Å towards the defect's site.", "These energies put the crystal 18 meV per atom above its competing phases of other formulas, which is within the functional's error, so it is taken as level with them, which narrows the chemical potentials' range or fixes them.", "At a charge of 0 the defect can capture an electron from the conduction-band bottom, which frees 1.19 eV. The atoms then move, by 6.0 amu^½ Å in mass-weighted distance, and give 0.56 eV to phonons, so the emission peaks at 0.63 eV. Of that relaxation, 0.03 eV is the correction for the cell's size, mostly for the ions' polarisation beyond it. The motion and its forces are only those within the cell. By the forces that set off that motion, the phonons' mean energy is 28 meV, and so the Huang–Rhys factor is 20. That makes the band 0.29 eV wide at half its height in the cold, and 0.42 eV at 300 K. The two states' parabolas cross 0.18 eV up, which is the classical barrier to capture without light. Any error in HSE06's gap passes into these energies. This capture is at the level (0/−1), 0.87 eV above the valence-band top and 1.19 eV below the conduction-band bottom. That isn't among the levels above, since the state at a charge of 0 misses being stable by 0.24 eV where it comes nearest. In that state, with one unpaired electron and 72% of the atoms' spin on two S, it has 1 As at 2.22 Å, where S had 2 As at 2.24 to 2.30 Å. Stiff modes rule the phonons' mean energy, so the Huang–Rhys factor is a lower bound. In our tests in GaN, this method's emission peaks were 0.15 to 0.9 eV too low.", "Cl₂ is taken as no richer than at 1000 K and 1 bar, and all else is at 0 K. With the Fermi level less than 0.04 eV above the valence-band top its energy is below zero, so it would form until it had pushed the Fermi level back.", "The remaining notes are on the crystal's structure and ground state.", "Only estimates put some other structures of this formula higher, so one may still be lower. They rest partly on a stored DFT result in ABINIT's r²SCAN, shifted by a fit to the scale of our DFT code's r²SCAN+rVV10, and partly on a structure that a learned potential relaxed, and DFT didn't."]}, "run_times": {"this_property": ["Our DFT code, r²SCAN single point (24 atoms, 20 k-points): 17 s on 4 vCPUs (AMD EPYC).", "Our DFT code, r²SCAN single point (24 atoms, 72 k-points): 19 s on 16 vCPUs (AMD EPYC).", "Our DFT code, r²SCAN single point with band energies, 2 runs (24 atoms): 12 s (40 k-points, bands at 4 k-points) and 29 s (20 k-points, bands at 69 k-points) on 16 vCPUs (AMD EPYC).", "Our DFT code, r²SCAN single point with band energies (24 atoms, 20 k-points, bands at 5 k-points): 25 s on 4 vCPUs (AMD EPYC).", "Our DFT code, HSE06 single point (24 atoms, 36 k-points): 2.6 min on 32 vCPUs (AMD EPYC).", "Our DFT code, r²SCAN DFPT Γ-point phonons, permittivity and Born charges with their ground state (24 atoms, 40 k-points, 40-point k-mesh for the density and further k-points of its own for the field's response): 3.9 min on 16 vCPUs (AMD EPYC).", "pydefect, finite-size charge corrections, 12 runs: 2 to 4 s each on 4 vCPUs (Intel Xeon), summing to 35 s.", "Its runs, timed or not, include those on the perfect crystal, and any on an element, but not those behind its hull of competing phases."]}}